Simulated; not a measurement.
{"formula": "Sc2Hf3Co2", "space_group": "C2/m", "property": "altermagnetism and spin splitting", "method": {"name": "r²SCAN", "program": "dft", "known_error": "Its classing of a given order agreed with a second analysis for all 137 antiferromagnets in our tests, so it is as sure as the calculated order and structure."}, "notes": ["The values leave out spin–orbit coupling.", "The remaining notes are on the crystal's structure and ground state.", "r²SCAN puts the magnetic metals Cr, Fe and Co too low in energy beside many of their compounds, so one that has been made can seem unstable, most of all where that element is among its competing phases.", "r²SCAN can give a metal moments that are too large, or that the real one lacks, and can choose the wrong order."], "values": {"is_altermagnet": false, "largest_spin_moment_within_a_sphere_μB": 0.97}, "structure": {"cell": {"a": 11.207, "b": 3.251, "c": 8.217, "beta": 115.69}, "sites": [["Sc", "4i", 0.3447, 0, 0.1906], ["Hf", "2a", 0, 0, 0], ["Hf", "4i", 0.1182, 0, 0.4396], ["Co", "4i", 0.3277, 0, 0.7634]], "relaxed_in": "r²SCAN", "starting_structure": "a calculated one from the Alexandria database"}, "ground_state": {"method": "r²SCAN", "program": "dft", "energy_above_hull_meV_per_atom": 71, "magnetic_order": "antiferromagnetic"}, "notes_on_the_results": {"notes": ["In the calculated order, spins are parallel out to 3.25 Å, and opposed in all of the Co–Co pairs at 4.13 Å and in none at 4.23 Å. The real crystal's pattern can be another.", "It isn't an altermagnet, since a translation takes one spin's atoms to the other's, which makes the two spins' bands the same at every k-point. None of the orders that were searched is one."]}}